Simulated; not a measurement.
{"formula": "TmLuCu2O2Se2", "space_group": "P4mm", "property": "Bader charges", "method": {"name": "r²SCAN, with Bader's analysis of the density", "program": "our DFT code", "known_error": "In our tests on ten compounds of lanthanides with 4f in the core, our DFT code's charge on the lanthanide was 0.03 to 0.08 e higher than VASP's, and no other element's differed by more."}, "notes": ["A Bader charge is not an oxidation state: in a salt it's usually smaller, and in an alloy it also counts how the atoms share the space.", "Our own script averages the atoms' charges, and gives any maximum of the density on a bond between two like atoms of a non-metal or metalloid to those atoms.", "The remaining notes are on the crystal's structure and ground state.", "Tm is calculated as trivalent, with its 4f electrons held in the core, so their moment and levels are left out. Its PAW file is pslibrary's, regenerated with an added f projector that was set by agreement with VASP.", "Tm's empty 4f level may really lie below the conduction band, and narrow the gap.", "r²SCAN puts Cu's and Ag's filled d levels too high, so such a compound's gap is typically 0.6 to 1.1 eV too narrow, and can close."], "values": {"mean_charges_e": {"Tm": 2.12, "Lu": 2.13, "Cu": 0.35, "O": -1.4, "Se": -1.07}, "mean_basin_volumes_Å3": {"Tm": 13.3, "Lu": 12.9, "Cu": 12.9, "O": 11.8, "Se": 25.4}}, "structure": {"cell": {"a": 3.804, "c": 8.73}, "sites": [["Tm", "1a", 0, 0, 0], ["Lu", "1b", 0.5, 0.5, 0.2494], ["Cu", "2c", 0.5, 0, 0.6247], ["O", "2c", 0.5, 0, 0.1247], ["Se", "1a", 0, 0, 0.4382], ["Se", "1b", 0.5, 0.5, 0.8107]], "relaxed_in": "r²SCAN", "starting_structure": "a calculated one from the Open Quantum Materials Database"}, "ground_state": {"method": "r²SCAN", "program": "our DFT code", "energy_above_hull_meV_per_atom": 31, "magnetic_order_without_4f_moments": "none"}, "run_times": {"this_property": ["Our DFT code, r²SCAN single point with Bader charges (8 atoms, 294 k-points): 28 s on 4 vCPUs (Intel Xeon)."]}}